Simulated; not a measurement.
{"material": "amorphous SiO₂/largely crystalline HfO₂ with an oxide layer of Pr", "family": "dipole layers between amorphous silica and largely crystalline hafnia", "design": {"dopant": "Pr", "codopant": null, "share": 50}, "added_cations_1e14_per_cm2": {"Pr": 7.26}, "method": "Learned potentials made this structure. NEP89 quenched the two films, and PET-MAD relaxed them, and then, with every mass set to 25 u, melted the middle of the stack at 5000 K, held it at 3200 K for 4.5 ps, cooled it to 1400 K in 9 ps and then to 100 K, and relaxed it. r²SCAN in our DFT code at 500 eV (PAW, Γ point, dipole correction) then relaxed it for up to 12 steps, towards 0.12 eV/Å. Atoms tagged 0 stayed where the potentials put them, and those tagged 2 moved as one body. The undoped stacks' and crystalline oxides' values were calculated beforehand in our DFT code, with the same PAW files. A threshold shift is the vacuum step of a blank, which is the same stack with a layer of HfO₂, less this stack's. The learned potential is poor for open 4f shells, so it melted La in place of Pr, and only the DFT relaxation tells the two apart. There Pr is trivalent, with its 4f electrons held in the core, so their levels are left out of the gap.", "check_against_measurements": "This method missed its check: for six elements, differences between mean shifts were 0.32 V off, where 0.25 was allowed and predicting no change gives 0.44. That supports a large change's direction, and not its size. The other quantities are unchecked. No measured shift was compared for Pr.", "limits": "There is no silicon channel, gate metal or fixed charge, and the layer was put at the interface by hand. The potentials have no explicit long-range electrostatics. PET-MAD's energies favour large dipoles more than r²SCAN's do, so it probably exaggerates differences between layers. The slab's free faces can set its gap. The melt's height is fixed by an assumed volume for each oxide, which the added thickness mostly repeats.", "note": "This is one small glass. Its step scatters from glass to glass by 0.6 to 1.2 V, depending on the layer, so only the mean of many is a prediction. A state's shares are as our DFT code divides it among the atoms, and another division would give other shares.", "caution": "Some of these results are doubtful; see the notes after them.", "zero_of_the_shifts": "The blank only adds HfO₂ to HfO₂, which should shift nothing, yet its vacuum step lies 0.26 ± 0.05 V from that of the stack with no layer, for an unknown cause. So the zero of these shifts is unsure by about that much, and those from the blank were mostly more negative than the measured ones.", "threshold_shift_of_all_cells_V": {"mean": -0.682, "standard_error": 0.071, "cells": 128, "mean_from_the_stack_with_no_layer": -0.417}, "r2SCAN": {"vacuum_step_hafnia_less_silica_eV": -0.211, "slab_gap_eV": 3.913, "highest_filled_state_shares": {"O": 0.95, "Si": 0.0, "Hf": 0.05, "Pr": 0.0}, "lowest_empty_state_shares": {"O": 0.58, "Si": 0.11, "Hf": 0.01, "Pr": 0.29}, "threshold_shift_V": -1.407, "largest_force_left_eV_per_angstrom": 1.044, "dopants": {"Pr": {"effective_coordination_number": 5.37, "oxygen_bond_angstrom": 2.404, "share_of_its_oxygens_on_Si": 0.44, "share_of_its_oxygens_on_Hf": 0.62}}, "Si_O_Si_bridges": 42, "oxygens_on_one_Si": 12, "O_O_bonds": 0}, "structure_from_the_learned_potentials": {"cell_angstrom": [10.5, 10.5, 30.0], "elements": "O O O O O O Si Si O Si Si O Si Si O O O Si O O O O O Si O Si O O O O O O Si O O Si Si Si O Si O O O O Si O O O Si O O Si Si Si O Si O O O Si O Si O O O Si O O O Si O O O Hf O Hf O O Hf O O O O O Hf Hf O O O O O O Hf O Hf O O O O Hf O O O O O O Hf Hf Hf Hf O O Hf O O O Hf Hf O O O Hf O O O Hf Hf Hf O Hf O O O Hf Hf O O Hf O O O O O Hf O O Pr Pr O Pr Pr O O O O Pr O Pr O O Pr O Pr O", "tags": "01001011010111000000111110000110010111011001010100001110001000111111111121122112221212221211211211112221111212112222212221212222212112111211211111111111111111111111", "positions_angstrom": [[6.141, 8.973, 7.681], [10.052, 3.094, 12.278], [9.391, 1.949, 9.44], [10.166, 5.298, 6.634], [0.898, 7.793, 10.252], [6.963, 2.756, 8.793], [8.331, 3.191, 9.54], [1.127, 8.564, 11.656], [1.742, 6.793, 5.862], [3.789, 10.214, 10.835], [8.683, 5.002, 7.241], [8.898, 0.572, 11.469], [8.449, 3.148, 12.568], [5.608, 8.559, 16.499], [5.403, 3.307, 6.835], [3.148, 7.397, 8.039], [1.824, 9.548, 8.364], [3.17, 6.574, 6.635], [3.683, 3.306, 8.813], [4.172, 9.455, 9.43], [4.773, 9.797, 12.038], [7.664, 9.524, 13.043], [9.487, 6.34, 12.396], [3.597, 2.987, 10.418], [4.49, 6.524, 11.165], [0.199, 6.823, 6.385], [8.494, 9.266, 6.957], [4.538, 7.1, 5.906], [6.724, 8.22, 5.385], [4.842, 3.922, 10.983], [1.579, 2.022, 13.377], [7.877, 6.436, 7.019], [0.592, 8.653, 8.951], [3.826, 1.37, 10.704], [10.077, 9.801, 9.434], [9.041, 0.434, 9.87], [0.421, 6.281, 13.284], [7.388, 8.426, 14.22], [7.638, 0.006, 9.195], [7.879, 5.944, 12.444], [6.114, 7.029, 16.557], [3.407, 5.007, 6.886], [8.854, 4.558, 8.814], [1.15, 4.802, 13.21], [5.357, 8.448, 6.324], [7.928, 4.551, 13.285], [4.016, 9.436, 6.666], [3.738, 6.372, 14.921], [8.147, 7.855, 6.175], [7.968, 3.675, 6.555], [6.979, 1.038, 6.847], [7.304, 10.127, 7.668], [2.081, 0.787, 14.345], [5.409, 5.428, 10.448], [5.097, 0.169, 18.908], [4.506, 4.257, 7.802], [0.11, 7.644, 7.787], [5.345, 5.358, 8.715], [7.076, 7.0, 13.454], [3.329, 9.028, 8.114], [9.567, 7.525, 5.407], [6.842, 2.643, 7.183], [7.862, 3.297, 11.065], [10.236, 9.089, 12.257], [2.315, 9.642, 11.376], [9.163, 10.189, 12.784], [2.173, 3.355, 11.195], [6.701, 9.471, 17.28], [6.955, 5.782, 11.088], [1.145, 3.311, 12.501], [1.58, 7.269, 12.553], [3.669, 1.058, 14.458], [10.46, 3.529, 24.613], [7.022, 3.974, 19.066], [2.548, 7.549, 19.126], [10.459, 10.219, 23.087], [5.209, 9.101, 22.8], [0.449, 8.213, 17.135], [5.41, 6.444, 20.527], [5.208, 6.379, 22.601], [5.21, 3.849, 22.791], [6.957, 3.53, 24.61], [3.505, 2.527, 20.759], [8.709, 9.104, 22.795], [5.247, 1.436, 20.491], [6.959, 4.968, 23.081], [10.461, 6.335, 24.553], [10.457, 1.086, 24.564], [5.26, 2.724, 18.781], [1.708, 9.099, 22.796], [10.441, 5.278, 20.996], [3.529, 5.406, 20.902], [1.708, 7.627, 24.184], [3.42, 10.344, 20.892], [3.56, 3.932, 19.191], [8.71, 3.854, 22.799], [1.728, 9.709, 14.066], [0.116, 5.161, 16.744], [6.986, 5.163, 20.896], [6.904, 9.165, 19.403], [5.217, 1.128, 22.604], [8.709, 6.382, 22.598], [3.456, 8.775, 24.615], [6.831, 10.458, 20.979], [7.003, 2.515, 20.658], [5.115, 8.1, 19.451], [8.767, 1.427, 20.501], [1.709, 2.38, 24.189], [8.847, 6.587, 20.44], [5.208, 7.628, 24.187], [0.036, 2.414, 20.385], [2.209, 2.346, 18.668], [10.461, 4.966, 23.081], [3.46, 6.333, 24.557], [1.713, 6.376, 22.599], [10.457, 8.776, 24.612], [3.459, 10.213, 23.086], [0.159, 9.526, 15.535], [6.958, 6.336, 24.556], [6.959, 8.777, 24.613], [8.71, 1.134, 22.604], [3.498, 9.272, 19.047], [1.711, 3.847, 22.795], [0.081, 7.72, 20.193], [3.46, 3.527, 24.612], [3.46, 4.965, 23.082], [8.708, 7.632, 24.183], [5.21, 2.382, 24.186], [3.462, 1.085, 24.556], [1.739, 1.242, 20.416], [1.705, 1.127, 22.606], [7.119, 7.679, 20.792], [5.906, 8.945, 14.82], [6.959, 10.22, 23.088], [10.275, 9.335, 18.836], [10.45, 10.433, 20.855], [8.559, 7.971, 18.73], [8.709, 2.381, 24.19], [8.592, 8.439, 15.261], [9.863, 0.005, 17.053], [6.963, 1.087, 24.564], [1.692, 10.266, 18.875], [8.465, 2.504, 18.611], [1.604, 6.357, 20.464], [5.269, 5.253, 18.908], [3.555, 3.994, 17.025], [8.732, 6.446, 16.801], [7.821, 1.086, 16.845], [9.641, 0.241, 14.197], [0.122, 3.526, 18.269], [3.783, 1.49, 16.884], [7.741, 2.031, 13.444], [4.091, 8.997, 16.942], [5.852, 1.664, 15.781], [1.493, 0.864, 15.863], [2.006, 6.404, 16.67], [7.229, 4.343, 17.012], [5.346, 4.861, 15.94], [8.7, 5.272, 18.944], [8.518, 10.486, 19.105], [4.0, 7.614, 13.085], [0.307, 6.934, 14.736], [5.757, 0.918, 13.544], [1.826, 5.053, 18.934]]}, "structure_after_r2SCAN": {"cell_angstrom": [10.5, 10.5, 30.0], "elements": "O O O O O O Si Si O Si Si O Si Si O O O Si O O O O O Si O Si O O O O O O Si O O Si Si Si O Si O O O O Si O O O Si O O Si Si Si O Si O O O Si O Si O O O Si O O O Si O O O Hf O Hf O O Hf O O O O O Hf Hf O O O O O O Hf O Hf O O O O Hf O O O O O O Hf Hf Hf Hf O O Hf O O O Hf Hf O O O Hf O O O Hf Hf Hf O Hf O O O Hf Hf O O Hf O O O O O Hf O O Pr Pr O Pr Pr O O O O Pr O Pr O O Pr O Pr O", "tags": "01001011010111000000111110000110010111011001010100001110001000111111111121122112221212221211211211112221111212112222212221212222212112111211211111111111111111111111", "positions_angstrom": [[6.141, 8.973, 7.681], [10.148, 3.142, 12.153], [9.391, 1.949, 9.44], [10.166, 5.298, 6.634], [0.958, 7.809, 10.243], [6.963, 2.756, 8.793], [8.332, 3.183, 9.55], [1.275, 8.586, 11.631], [1.742, 6.793, 5.862], [3.853, 10.201, 10.844], [8.683, 5.002, 7.241], [9.081, 0.574, 11.475], [8.576, 3.12, 12.545], [6.0, 8.27, 16.259], [5.403, 3.307, 6.835], [3.148, 7.397, 8.039], [1.824, 9.548, 8.364], [3.17, 6.574, 6.635], [3.683, 3.306, 8.813], [4.172, 9.455, 9.43], [4.821, 9.663, 11.998], [7.817, 9.564, 12.964], [9.698, 6.244, 12.112], [3.713, 2.944, 10.403], [4.658, 6.483, 11.13], [0.199, 6.823, 6.385], [8.494, 9.266, 6.957], [4.538, 7.1, 5.906], [6.724, 8.22, 5.385], [4.952, 3.883, 10.95], [1.596, 1.96, 13.281], [7.877, 6.436, 7.019], [0.592, 8.653, 8.951], [4.029, 1.346, 10.705], [10.077, 9.801, 9.434], [9.058, 0.436, 9.869], [0.603, 6.2, 13.037], [7.579, 8.304, 13.973], [7.638, 0.006, 9.195], [8.075, 5.893, 12.179], [6.55, 6.751, 16.255], [3.407, 5.007, 6.886], [8.854, 4.558, 8.814], [1.35, 4.761, 13.029], [5.357, 8.448, 6.324], [8.076, 4.586, 13.158], [4.016, 9.436, 6.666], [4.076, 6.097, 14.805], [8.147, 7.855, 6.175], [7.968, 3.675, 6.555], [6.979, 1.038, 6.847], [7.304, 10.127, 7.668], [2.249, 0.879, 14.339], [5.525, 5.374, 10.403], [5.406, -0.159, 18.557], [4.506, 4.257, 7.802], [0.11, 7.644, 7.787], [5.345, 5.358, 8.715], [7.243, 7.01, 13.04], [3.329, 9.028, 8.114], [9.567, 7.525, 5.407], [6.842, 2.643, 7.183], [7.864, 3.155, 11.084], [10.401, 9.048, 12.349], [2.318, 9.785, 11.307], [9.341, 10.211, 12.809], [2.273, 3.259, 11.111], [7.133, 9.159, 17.014], [7.127, 5.663, 10.858], [1.244, 3.247, 12.394], [1.797, 7.271, 12.472], [3.856, 1.112, 14.223], [11.001, 3.069, 24.254], [7.608, 3.525, 18.663], [3.072, 7.054, 18.77], [10.999, 9.76, 22.728], [5.75, 8.641, 22.441], [0.992, 7.796, 16.812], [5.957, 6.011, 20.156], [5.749, 5.919, 22.242], [5.75, 3.39, 22.432], [7.498, 3.07, 24.251], [4.067, 2.097, 20.479], [9.249, 8.645, 22.435], [5.794, 1.021, 20.141], [7.5, 4.508, 22.722], [11.002, 5.876, 24.193], [10.997, 0.626, 24.205], [5.782, 2.354, 18.453], [2.249, 8.64, 22.436], [10.952, 4.833, 20.678], [4.07, 4.968, 20.534], [2.249, 7.167, 23.825], [3.911, 9.864, 20.592], [4.076, 3.518, 18.908], [9.25, 3.394, 22.439], [1.932, 9.753, 14.126], [0.589, 4.721, 16.293], [7.513, 4.701, 20.51], [7.49, 8.7, 19.064], [5.757, 0.668, 22.244], [9.25, 5.922, 22.239], [3.997, 8.316, 24.256], [7.31, 10.006, 20.606], [7.595, 2.07, 20.24], [5.652, 7.709, 19.124], [9.343, 0.999, 20.129], [2.25, 1.92, 23.83], [9.385, 6.1, 20.076], [5.749, 7.169, 23.828], [0.578, 1.981, 19.917], [2.801, 1.917, 18.416], [11.002, 4.506, 22.722], [4.0, 5.873, 24.197], [2.254, 5.917, 22.239], [10.998, 8.317, 24.252], [4.0, 9.754, 22.727], [0.373, 8.959, 15.194], [7.499, 5.876, 24.196], [7.5, 8.318, 24.254], [9.251, 0.674, 22.244], [3.985, 8.834, 18.782], [2.252, 3.387, 22.435], [0.608, 7.252, 19.836], [4.001, 3.067, 24.252], [4.001, 4.506, 22.722], [9.249, 7.172, 23.824], [5.751, 1.922, 23.826], [4.002, 0.625, 24.197], [2.273, 0.814, 20.1], [2.246, 0.667, 22.247], [7.666, 7.21, 20.439], [6.097, 8.698, 14.596], [7.5, 9.76, 22.729], [10.824, 8.888, 18.511], [11.017, 10.009, 20.531], [9.082, 7.501, 18.356], [9.25, 1.922, 23.831], [8.815, 8.181, 14.96], [10.332, -0.528, 16.764], [7.504, 0.627, 24.204], [2.21, 9.854, 18.533], [9.018, 2.048, 18.111], [2.099, 5.87, 20.129], [5.818, 4.876, 18.49], [3.966, 3.649, 16.786], [9.171, 5.968, 16.473], [8.361, 0.674, 16.345], [9.803, 0.162, 14.262], [0.772, 2.869, 17.616], [4.206, 1.069, 16.686], [7.982, 2.037, 13.523], [4.481, 8.664, 16.681], [6.238, 1.126, 15.523], [1.842, 1.222, 15.844], [2.464, 5.95, 16.55], [7.754, 3.985, 16.61], [5.729, 4.617, 15.814], [9.272, 4.792, 18.57], [9.081, 10.016, 18.823], [4.222, 7.486, 13.072], [0.398, 6.795, 14.5], [5.943, 0.8, 13.343], [2.241, 4.55, 18.623]]}, "notes_on_the_results": {"known_limit": "Where our DFT code holds a lanthanide's 4f shell in the core, it uses pslibrary's PAW files with an added f projector. That projector was set by agreement with VASP, so a repeat in VASP isn't wholly independent. "}, "run_times": ["melt and quench of 2 cells with the learned potential PET-MAD, 64 runs (164 atoms): 1,977 to 4,476 s each on 4 vCPUs (AMD EPYC, Intel Xeon).", "r²SCAN relaxation in our DFT code, 128 runs (164 atoms): 141 to 1,120 s each on 16 vCPUs (AMD EPYC, Intel Xeon).", "HSE06 single point in our DFT code, 4 runs (164 atoms): 504 to 854 s each on 16 vCPUs (AMD EPYC, Intel Xeon)."]}